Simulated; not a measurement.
{"formula": "CsYMgSe3", "space_group": "P2_1/m", "property": "electric field gradients and quadrupole couplings", "method": {"name": "r²SCAN+rVV10", "program": "dft", "known_error": "In our tests on 74 crystals, 83 quadrupole couplings of various elements lay typically 10% from the measured ones, and within 25% four times in five, though small ones can be far off."}, "notes": ["The gradients are for atoms at rest. Vzz is the tensor's principal value of largest size. A coupling is the size of eQVzz/h, for the isotope's tabulated quadrupole moment Q (Stone, IAEA, INDC(NDS)-0833, 2021). A site's number counts its element's sites in the structure's order.", "The remaining notes are on the crystal's structure and ground state.", "The gap in r²SCAN+rVV10 is typically 20 to 30% too narrow, by our tests."], "caution": "Some of these results are doubtful; see the notes after them.", "values": {"sites": {"Cs": {"Vzz_1e21_V_per_m2": -4.42, "asymmetry": 0.9, "isotope": "133Cs", "quadrupole_coupling_size_MHz": 0.367, "highest_NQR_line_MHz": 0.072}, "Y": {"Vzz_1e21_V_per_m2": 2.96, "asymmetry": 0.7}, "Mg": {"Vzz_1e21_V_per_m2": 0.89, "asymmetry": 0.86, "Vzz_axis": "at 82° to its shortest bond (to Se)", "isotope": "25Mg", "quadrupole_coupling_size_MHz": 4.28, "highest_NQR_line_MHz": 1.16}, "Se1": {"Vzz_1e21_V_per_m2": 4.75, "asymmetry": 0.64}, "Se2": {"Vzz_1e21_V_per_m2": 0.72, "asymmetry": 0.66}, "Se3": {"Vzz_1e21_V_per_m2": -2.25, "asymmetry": 0.64}}}, "structure": {"cell": {"a": 9.5, "b": 4.25, "c": 10.248, "beta": 110.24}, "sites": [["Cs", "2e", 0.2201, 0.25, 0.2451], ["Y", "2e", 0.6689, 0.25, 0.1305], ["Mg", "2e", 0.0841, 0.25, 0.6134], ["Se", "2e", 0.1231, 0.25, 0.8679], ["Se", "2e", 0.5214, 0.25, 0.8428], ["Se", "2e", 0.8024, 0.25, 0.4509]], "relaxed_in": "r²SCAN+rVV10", "starting_structure": "a calculated one from the Alexandria database"}, "ground_state": {"method": "r²SCAN+rVV10", "program": "dft", "energy_above_hull_meV_per_atom": 32, "magnetic_order": "none"}, "notes_on_the_results": {"notes": ["Where the asymmetry is near 1, Vzz's sign and axis say little.", "The remaining notes are on the crystal's structure and ground state.", "Another structure of this formula, one from OQMD in space group Cmcm, lies 20 meV per atom below the crystal."]}, "run_times": {"this_property": ["r²SCAN+rVV10 single point with electric field gradients (12 atoms, 120 k-points): 15 s on 16 vCPUs (Intel Xeon)."]}}